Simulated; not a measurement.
{"formula": "CaHfO3", "space_group": "Pnma", "property": "elastic stiffness", "method": {"name": "r²SCAN, from the stresses under strains of about 1% with the atoms relaxed, at 0 K", "program": "dft", "known_error": "In our tests of r²SCAN on semiconductors and insulators without moments, the bulk modulus was typically 6% from the measured one (167 crystals), and the shear modulus 4%, mostly too high (57)."}, "notes": ["The constants are the independent ones, in Voigt's notation, with x along a and y in the plane of a and b.", "The first three moduli are a polycrystal's, as Hill's means of Reuss's and Voigt's bounds, and they give the sound speeds and the Debye temperature. The hydrostatic bulk modulus is a single crystal's, in the limit of zero pressure. The minimum conductivity is Cahill's estimate of what vibrations alone would carry in the same solid fully disordered, at high temperature, and isn't the crystal's.", "An elastically stable crystal can still have unstable vibrations.", "The values leave out spin–orbit coupling.", "The remaining notes are on the crystal's structure and ground state.", "The gap in r²SCAN is typically 20 to 30% too narrow, by our tests."], "values": {"bulk_modulus_GPa": 170, "shear_modulus_GPa": 101, "young_modulus_GPa": 253, "poisson_ratio": 0.25, "elastically_stable": true, "elastic_constants_GPa": {"C11": 325, "C12": 91.4, "C13": 124, "C22": 316, "C23": 89.8, "C33": 282, "C44": 90.9, "C55": 109, "C66": 103}, "density_g_per_cm3": 6.98, "hydrostatic_bulk_modulus_GPa": 170, "bulk_modulus_bounds_GPa": [170, 170], "shear_modulus_bounds_GPa": [101, 102], "universal_anisotropy_index": 0.06, "bulk_over_shear_modulus": 1.68, "young_moduli_along_x_y_z_GPa": [261, 277, 225], "linear_compressibilities_along_x_y_z_per_TPa": [1.68, 2.07, 2.15], "longitudinal_sound_speed_km_per_s": 6.61, "transverse_sound_speed_km_per_s": 3.81, "mean_sound_speed_km_per_s": 4.23, "debye_temperature_K": 540, "minimum_lattice_thermal_conductivity_W_per_m_K": 1.5}, "structure": {"cell": {"a": 5.734, "b": 7.969, "c": 5.555}, "sites": [["Ca", "4c", 0.0503, 0.25, 0.4869], ["Hf", "4a", 0, 0, 0], ["O", "4c", 0.4616, 0.25, 0.604], ["O", "8d", 0.2013, 0.555, 0.6987]], "relaxed_in": "r²SCAN", "starting_structure": "a calculated one from the Materials Project"}, "ground_state": {"method": "r²SCAN", "program": "dft", "energy_above_hull_meV_per_atom": 0, "magnetic_order": "none"}, "run_times": {"this_property": ["r²SCAN relaxation in a fixed cell for the elastic constants, 7 runs (20 atoms, 72 k-points): from 23 s (2 steps) to 73 s (4 steps) on 4 vCPUs, summing to 4.6 min."]}}